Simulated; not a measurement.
{"material": "amorphous SiO₂/largely crystalline HfO₂ with an oxide layer of 75% Dy and 25% Cs", "family": "dipole layers between amorphous silica and largely crystalline hafnia", "design": {"dopant": "Dy", "codopant": "Cs", "share": 25}, "added_cations_1e14_per_cm2": {"Cs": 1.81, "Dy": 5.44}, "method": "Learned potentials made this structure. NEP89 quenched the two films, and PET-MAD relaxed them, and then, with every mass set to 25 u, melted the middle of the stack at 5000 K, held it at 3200 K for 4.5 ps, cooled it to 1400 K in 9 ps and then to 100 K, and relaxed it. r²SCAN in our DFT code at 500 eV (PAW, Γ point, dipole correction) then relaxed it for up to 12 steps, towards 0.12 eV/Å. Atoms tagged 0 stayed where the potentials put them, and those tagged 2 moved as one body. The undoped stacks' and crystalline oxides' values were calculated beforehand in our DFT code, with the same PAW files. A threshold shift is the vacuum step of a blank, which is the same stack with a layer of HfO₂, less this stack's. The learned potential is poor for open 4f shells, so it melted Y in place of Dy, and only the DFT relaxation tells the two apart. There Dy is trivalent, with its 4f electrons held in the core, so their levels are left out of the gap.", "check_against_measurements": "This method missed its check: for six elements, differences between mean shifts were 0.32 V off, where 0.25 was allowed and predicting no change gives 0.44. That supports a large change's direction, and not its size. The other quantities are unchecked. No measured shift was compared for Cs. Measured with Dy alone, in other stacks: about −0.25 V from a 1 nm cap, of which an unknown share reached the interface (Van Elshocht et al., Journal of Vacuum Science and Technology B 27, 209, 2009).", "limits": "There is no silicon channel, gate metal or fixed charge, and the layer was put at the interface by hand. The potentials have no explicit long-range electrostatics. PET-MAD's energies favour large dipoles more than r²SCAN's do, so it probably exaggerates differences between layers. The slab's free faces can set its gap. The melt's height is fixed by an assumed volume for each oxide, which the added thickness mostly repeats.", "note": "This is one small glass. Its step scatters from glass to glass by 0.6 to 1.2 V, depending on the layer, so only the mean of many is a prediction. A state's shares are as our DFT code divides it among the atoms, and another division would give other shares.", "caution": "Some of these results are doubtful; see the notes after them.", "zero_of_the_shifts": "The blank only adds HfO₂ to HfO₂, which should shift nothing, yet its vacuum step lies 0.26 ± 0.05 V from that of the stack with no layer, for an unknown cause. So the zero of these shifts is unsure by about that much, and those from the blank were mostly more negative than the measured ones.", "threshold_shift_of_all_cells_V": {"mean": -0.76, "standard_error": 0.079, "cells": 125, "mean_from_the_stack_with_no_layer": -0.489}, "r2SCAN": {"vacuum_step_hafnia_less_silica_eV": -1.119, "slab_gap_eV": 3.988, "highest_filled_state_shares": {"Si": 0.01, "O": 0.94, "Hf": 0.01, "Dy": 0.03, "Cs": 0.01}, "lowest_empty_state_shares": {"Si": 0.0, "O": 0.39, "Hf": 0.61, "Dy": 0.0, "Cs": 0.0}, "threshold_shift_V": -0.273, "largest_force_left_eV_per_angstrom": 0.077, "dopants": {"Cs": {"effective_coordination_number": 6.5, "oxygen_bond_angstrom": 3.235, "share_of_its_oxygens_on_Si": 0.53, "share_of_its_oxygens_on_Hf": 0.4}, "Dy": {"effective_coordination_number": 5.39, "oxygen_bond_angstrom": 2.254, "share_of_its_oxygens_on_Si": 0.24, "share_of_its_oxygens_on_Hf": 0.72}}, "Si_O_Si_bridges": 45, "oxygens_on_one_Si": 6, "O_O_bonds": 0}, "structure_from_the_learned_potentials": {"cell_angstrom": [10.5, 10.5, 29.0], "elements": "Si O O O O O O O O O Si Si O Si O O O O O Si O O Si Si Si O O Si O O O O O Si Si Si Si O O O Si O Si O O Si O Si O O O O O O O Si Si O O Si O Si Si O O Si O O O O O Si Hf Hf O Hf Hf O O O Hf O Hf O O O O O O O O O O O Hf Hf O O O O O O O O O O O Hf O O O Hf O Hf Hf O Hf O O Hf O Hf Hf O O Hf O O Hf O O Hf Hf O Hf O O O Hf O Hf O O Hf O O O O O O Dy O Dy Dy Dy Dy Dy O O Cs O Cs", "tags": "010010000000111110100001100110100011110101010110101010110010011000011110111212122212222222211122112221121221121212111212122211122111212111121221111111111111111111", "positions_angstrom": [[1.001, 0.464, 6.054], [0.827, 9.41, 9.833], [0.733, 9.462, 5.427], [10.414, 1.648, 5.712], [2.858, 9.494, 11.647], [9.079, 9.995, 8.391], [3.467, 5.588, 7.266], [7.79, 6.24, 5.066], [2.524, 7.428, 5.441], [0.857, 7.606, 7.379], [3.625, 1.691, 6.518], [9.263, 5.832, 5.648], [6.523, 2.15, 12.323], [3.919, 8.614, 10.776], [5.057, 1.771, 10.045], [5.93, 4.327, 10.826], [7.266, 6.677, 11.443], [1.061, 4.887, 7.615], [0.594, 0.096, 12.144], [0.24, 6.236, 8.008], [2.949, 3.075, 7.004], [9.174, 3.035, 7.745], [0.988, 7.881, 5.776], [6.714, 5.651, 10.241], [2.517, 3.751, 11.024], [4.939, 6.402, 5.118], [7.831, 2.153, 5.688], [0.212, 1.622, 11.376], [0.463, 6.394, 9.614], [4.55, 7.909, 7.198], [3.574, 3.174, 12.116], [6.599, 3.22, 7.745], [0.977, 0.293, 7.66], [2.572, 4.368, 7.878], [6.21, 2.653, 10.861], [0.02, 10.484, 8.921], [1.582, 6.634, 10.782], [7.404, 9.074, 10.284], [10.41, 6.859, 5.056], [5.175, 8.224, 11.713], [3.802, 6.824, 6.233], [7.62, 2.467, 10.006], [9.294, 2.764, 6.122], [7.91, 4.934, 9.361], [5.089, 1.95, 5.85], [6.833, 8.308, 11.631], [2.924, 4.084, 9.455], [7.906, 3.385, 8.723], [1.436, 2.564, 10.931], [3.947, 0.714, 7.751], [4.428, 3.329, 14.594], [9.305, 6.053, 7.273], [10.142, 1.188, 9.926], [6.349, 5.993, 7.228], [1.889, 5.21, 11.514], [3.608, 2.317, 13.588], [7.565, 9.588, 8.722], [6.233, 4.165, 5.291], [3.003, 7.323, 10.287], [6.339, 5.727, 5.621], [6.504, 0.295, 8.496], [4.972, 0.519, 8.997], [1.271, 9.314, 11.389], [2.498, 0.951, 5.606], [7.126, 8.416, 7.703], [6.422, 2.822, 6.158], [9.533, 4.225, 5.396], [0.935, 7.761, 11.817], [5.781, 6.759, 9.445], [4.424, 0.925, 13.672], [4.48, 9.591, 9.621], [5.906, 7.376, 7.933], [1.852, 2.885, 19.889], [8.52, 2.983, 19.87], [10.437, 3.953, 20.198], [8.719, 7.058, 23.515], [5.251, 8.409, 19.84], [1.716, 8.313, 21.931], [3.348, 9.477, 20.282], [1.719, 0.338, 22.126], [3.468, 9.725, 22.415], [5.218, 8.313, 21.933], [7.075, 5.795, 17.766], [10.471, 5.909, 23.939], [3.468, 3.102, 23.886], [8.718, 5.586, 22.129], [10.468, 8.348, 23.888], [5.217, 3.062, 21.93], [6.964, 3.101, 23.885], [6.968, 8.351, 23.89], [3.47, 0.662, 23.939], [5.266, 4.659, 18.356], [1.678, 4.135, 18.325], [0.28, 1.784, 16.378], [3.469, 4.474, 22.414], [10.468, 9.723, 22.417], [8.406, 1.755, 14.759], [6.804, 7.095, 19.391], [10.469, 3.1, 23.884], [6.967, 0.661, 23.944], [1.719, 3.063, 21.93], [8.94, 6.892, 17.836], [10.37, 6.874, 19.977], [3.469, 5.911, 23.942], [1.586, 9.459, 18.049], [8.718, 8.313, 21.933], [5.22, 0.337, 22.125], [10.44, 0.191, 17.698], [6.659, 7.078, 16.389], [5.217, 5.588, 22.126], [3.663, 1.861, 19.903], [6.968, 9.724, 22.419], [3.524, 4.997, 16.522], [1.72, 7.058, 23.513], [5.347, 3.024, 19.769], [6.957, 10.35, 16.293], [6.951, 0.369, 18.337], [8.717, 0.337, 22.13], [3.764, 7.143, 19.412], [5.219, 1.809, 23.513], [5.216, 9.754, 18.351], [8.718, 1.809, 23.514], [5.218, 7.059, 23.515], [6.967, 5.912, 23.939], [3.456, 4.349, 20.25], [4.974, 3.481, 16.496], [8.828, 1.612, 18.281], [10.469, 0.661, 23.94], [1.72, 1.81, 23.513], [10.092, 9.795, 15.846], [1.16, 1.343, 18.948], [1.614, 8.22, 19.677], [6.967, 4.474, 22.414], [10.438, 9.414, 20.215], [10.469, 4.474, 22.414], [7.057, 9.516, 20.256], [6.978, 4.227, 20.354], [1.612, 6.686, 18.202], [8.755, 8.126, 19.739], [1.721, 5.588, 22.123], [10.439, 5.458, 18.373], [3.464, 8.352, 23.885], [8.718, 3.063, 21.931], [3.274, 5.466, 18.474], [7.251, 9.099, 12.984], [8.585, 4.362, 18.375], [3.376, 2.22, 16.994], [5.825, 2.084, 17.87], [2.033, 2.229, 14.13], [6.914, 1.691, 20.044], [8.784, 3.038, 16.489], [9.851, 2.232, 12.529], [8.225, 8.606, 16.21], [10.423, 0.981, 14.343], [6.61, 0.683, 13.896], [3.299, 0.429, 18.35], [1.808, 3.429, 16.067], [10.389, 4.625, 16.433], [8.681, 9.516, 18.19], [8.262, 4.504, 13.275], [6.886, 4.246, 16.268], [4.205, 7.794, 14.98]]}, "structure_after_r2SCAN": {"cell_angstrom": [10.5, 10.5, 29.0], "elements": "Si O O O O O O O O O Si Si O Si O O O O O Si O O Si Si Si O O Si O O O O O Si Si Si Si O O O Si O Si O O Si O Si O O O O O O O Si Si O O Si O Si Si O O Si O O O O O Si Hf Hf O Hf Hf O O O Hf O Hf O O O O O O O O O O O Hf Hf O O O O O O O O O O O Hf O O O Hf O Hf Hf O Hf O O Hf O Hf Hf O O Hf O O Hf O O Hf Hf O Hf O O O Hf O Hf O O Hf O O O O O O Dy O Dy Dy Dy Dy Dy O O Cs O Cs", "tags": "010010000000111110100001100110100011110101010110101010110010011000011110111212122212222222211122112221121221121212111212122211122111212111121221111111111111111111", "positions_angstrom": [[1.001, 0.464, 6.054], [0.821, 9.418, 9.809], [0.733, 9.462, 5.427], [10.414, 1.648, 5.712], [2.842, 9.54, 11.613], [9.079, 9.995, 8.391], [3.467, 5.588, 7.266], [7.79, 6.24, 5.066], [2.524, 7.428, 5.441], [0.857, 7.606, 7.379], [3.625, 1.691, 6.518], [9.263, 5.832, 5.648], [6.38, 2.197, 12.28], [3.903, 8.646, 10.758], [5.021, 1.8, 9.981], [5.876, 4.354, 10.763], [7.243, 6.688, 11.414], [1.061, 4.887, 7.615], [0.573, 0.179, 12.068], [0.24, 6.236, 8.008], [2.949, 3.075, 7.004], [9.174, 3.035, 7.745], [0.988, 7.881, 5.776], [6.695, 5.661, 10.211], [2.429, 3.806, 10.974], [4.939, 6.402, 5.118], [7.831, 2.153, 5.688], [0.118, 1.69, 11.302], [0.446, 6.419, 9.615], [4.55, 7.909, 7.198], [3.479, 3.097, 11.96], [6.599, 3.22, 7.745], [0.977, 0.293, 7.66], [2.572, 4.368, 7.878], [6.148, 2.686, 10.81], [0.013, 10.487, 8.903], [1.562, 6.689, 10.78], [7.399, 9.084, 10.29], [10.41, 6.859, 5.056], [5.158, 8.259, 11.699], [3.802, 6.824, 6.233], [7.589, 2.481, 10.006], [9.294, 2.764, 6.122], [7.906, 4.942, 9.352], [5.089, 1.95, 5.85], [6.818, 8.306, 11.627], [2.912, 4.127, 9.443], [7.906, 3.385, 8.723], [1.248, 2.733, 10.853], [3.947, 0.714, 7.751], [4.301, 3.307, 14.344], [9.305, 6.053, 7.273], [10.115, 1.214, 9.85], [6.349, 5.993, 7.228], [1.884, 5.276, 11.524], [3.437, 2.267, 13.429], [7.565, 9.588, 8.722], [6.233, 4.165, 5.291], [2.985, 7.361, 10.276], [6.339, 5.727, 5.621], [6.504, 0.295, 8.496], [4.973, 0.524, 8.981], [1.254, 9.374, 11.364], [2.498, 0.951, 5.606], [7.126, 8.416, 7.703], [6.422, 2.822, 6.158], [9.533, 4.225, 5.396], [0.92, 7.821, 11.814], [5.757, 6.77, 9.435], [4.205, 0.853, 13.548], [4.484, 9.598, 9.602], [5.906, 7.376, 7.933], [1.532, 3.046, 19.552], [8.181, 3.133, 19.55], [10.111, 4.122, 19.862], [8.377, 7.228, 23.166], [4.909, 8.559, 19.498], [1.374, 8.482, 21.581], [3.015, 9.627, 19.942], [1.377, 0.508, 21.776], [3.126, 9.895, 22.065], [4.876, 8.483, 21.583], [6.754, 5.926, 17.451], [10.129, 6.078, 23.589], [3.126, 3.272, 23.536], [8.376, 5.756, 21.78], [10.126, 8.518, 23.538], [4.875, 3.232, 21.58], [6.622, 3.27, 23.536], [6.626, 8.521, 23.541], [3.128, 0.832, 23.59], [4.94, 4.822, 18.04], [1.343, 4.29, 17.981], [0.026, 1.89, 16.164], [3.127, 4.643, 22.065], [10.126, 9.893, 22.068], [8.184, 1.775, 14.581], [6.478, 7.253, 19.074], [10.127, 3.27, 23.534], [6.625, 0.831, 23.594], [1.377, 3.233, 21.58], [8.606, 7.022, 17.484], [10.028, 7.029, 19.644], [3.127, 6.081, 23.592], [1.317, 9.596, 17.713], [8.376, 8.483, 21.583], [4.878, 0.507, 21.776], [10.119, 0.28, 17.493], [6.286, 7.214, 16.101], [4.875, 5.757, 21.776], [3.336, 2.015, 19.606], [6.626, 9.893, 22.07], [3.204, 5.126, 16.159], [1.378, 7.228, 23.163], [5.013, 3.17, 19.445], [6.638, 10.428, 15.998], [6.633, 0.484, 18.053], [8.375, 0.506, 21.78], [3.437, 7.308, 19.016], [4.877, 1.978, 23.163], [4.876, 9.909, 18.02], [8.376, 1.979, 23.165], [4.876, 7.228, 23.166], [6.625, 6.082, 23.59], [3.118, 4.521, 19.899], [4.705, 3.624, 16.22], [8.511, 1.725, 18.004], [10.127, 0.831, 23.59], [1.378, 1.98, 23.163], [9.811, 9.867, 15.638], [0.841, 1.468, 18.69], [1.304, 8.365, 19.328], [6.625, 4.644, 22.065], [10.102, 9.591, 19.805], [10.127, 4.644, 22.064], [6.712, 9.683, 19.909], [6.642, 4.387, 20.005], [1.273, 6.832, 17.871], [8.406, 8.25, 19.404], [1.379, 5.758, 21.773], [10.111, 5.595, 18.056], [3.122, 8.522, 23.535], [8.376, 3.232, 21.581], [2.943, 5.613, 18.11], [7.235, 9.064, 13.005], [8.273, 4.5, 18.066], [3.072, 2.431, 16.775], [5.541, 2.22, 17.552], [1.861, 2.248, 13.935], [6.574, 1.843, 19.742], [8.505, 3.141, 16.226], [9.669, 2.254, 12.401], [7.915, 8.682, 15.866], [10.194, 1.01, 14.203], [6.409, 0.681, 13.803], [2.977, 0.592, 18.041], [1.504, 3.566, 15.768], [10.068, 4.731, 16.107], [8.32, 9.627, 17.865], [8.146, 4.54, 13.175], [6.617, 4.378, 15.984], [3.808, 8.116, 14.804]]}, "notes_on_the_results": {"known_limit": "Where our DFT code holds a lanthanide's 4f shell in the core, it uses pslibrary's PAW files with an added f projector. That projector was set by agreement with VASP, so a repeat in VASP isn't wholly independent. "}, "run_times": ["melt and quench of 2 cells with the learned potential PET-MAD, 64 runs (162 atoms): 1,912 to 5,877 s each on 4 vCPUs (AMD EPYC, Intel Xeon).", "r²SCAN relaxation in our DFT code, 126 runs (162 atoms): 134 to 1,678 s each on 16 vCPUs (AMD EPYC, Intel Xeon).", "HSE06 single point in our DFT code, 4 runs (162 atoms): 499 to 772 s each on 16 vCPUs (AMD EPYC)."]}